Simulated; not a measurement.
{"formula": "CoB", "space_group": "Pnma", "property": "Seebeck coefficient against doping and temperature", "of": {"carriers": "electrons"}, "method": {"name": "Boltzmann equation at a constant relaxation time, on r²SCAN's bands with spin–orbit coupling", "program": "The DFT code and BoltzTraP2 26.3.1", "known_error": "In our tests on six undoped semimetals at 300 K, it had the wrong sign in four, and missed the measured coefficients by 9 to 177 μV/K. Our only test on a doped crystal whose bands overlap by over 0.1 eV in r²SCAN was Cu₃SbSe₄, which is really a semiconductor, and there it missed measured coefficients by up to 340 μV/K."}, "notes": ["BoltzTraP2 interpolated the bands from 629 k-points that symmetry leaves distinct, and misses further points near the edges by about 2 meV.", "Each mass is that of one parabolic band with as many electrons and the same conductivity or Seebeck coefficient. Those are of the electrons alone, and count the undoped crystal's own among them.", "The values without an axis are for grains of all orientations side by side.", "While one sign of carrier conducts, the coefficient depends on how the relaxation time changes with energy, and not on its length. The second set of values has scattering in proportion to the density of states, which in doped crystals missed measurements by more, nearly always falling short, and sometimes had the wrong sign. Among undoped semimetals it had the measured sign in CoSi, NbP, NbAs and TaAs, but on r²SCAN's bands not in Fe₂VAl.", "Doping only moves the Fermi level in the static crystal's bands, which is crude at 10²¹ per cm³. Phonon drag and polarons are left out, and whether the crystal can be so doped or so heated isn't calculated."], "caution": "Some of these results are doubtful; see the notes after them.", "values": {"net_doping_per_cm3": [1e+18, 1e+19, 1e+20, 1e+21], "seebeck_coefficient_microvolt_per_K": {"300 K": [3, 0, -24, -94], "600 K": [-9, -10, -20, -89], "900 K": [-26, -27, -32, -73]}, "seebeck_coefficient_with_scattering_by_density_of_states_microvolt_per_K": {"300 K": [-10, -11, -14, -51], "600 K": [-42, -42, -46, -73], "900 K": [-71, -71, -73, -85]}, "seebeck_coefficient_by_axis_microvolt_per_K": {"a": {"300 K": [8, 5, -25, -111], "600 K": [-30, -31, -41, -109], "900 K": [-56, -56, -61, -97]}, "b": {"300 K": [39, 36, 6, -90], "600 K": [30, 30, 20, -60], "900 K": [16, 16, 11, -32]}, "c": {"300 K": [-33, -34, -48, -80], "600 K": [-28, -29, -37, -92], "900 K": [-33, -33, -38, -79]}}, "conductivity_over_relaxation_time_1e18_per_ohm_m_s": {"300 K": [10, 10, 10, 22], "600 K": [22, 22, 22, 28], "900 K": [36, 36, 36, 40]}, "conductivity_over_relaxation_time_by_axis_1e18_per_ohm_m_s": {"a": {"300 K": [9.7, 9.7, 9.8, 23], "600 K": [23, 23, 23, 32], "900 K": [40, 40, 40, 47]}, "b": {"300 K": [9.6, 9.6, 9.4, 19], "600 K": [21, 21, 21, 24], "900 K": [33, 33, 33, 34]}, "c": {"300 K": [11, 11, 12, 23], "600 K": [21, 21, 21, 28], "900 K": [34, 34, 35, 39]}}, "undoped_seebeck_coefficient_microvolt_per_K": {"300 K": 3, "600 K": -9, "900 K": -26}, "undoped_seebeck_coefficient_with_scattering_by_density_of_states_microvolt_per_K": {"300 K": -10, "600 K": -42, "900 K": -71}, "undoped_seebeck_coefficient_by_axis_microvolt_per_K": {"a": {"300 K": 9, "600 K": -30, "900 K": -56}, "b": {"300 K": 39, "600 K": 31, "900 K": 16}, "c": {"300 K": -33, "600 K": -28, "900 K": -33}}, "undoped_conductivity_over_relaxation_time_1e18_per_ohm_m_s": {"300 K": 10, "600 K": 22, "900 K": 36}, "undoped_conductivity_over_relaxation_time_by_axis_1e18_per_ohm_m_s": {"a": {"300 K": 9.7, "600 K": 23, "900 K": 40}, "b": {"300 K": 9.6, "600 K": 21, "900 K": 33}, "c": {"300 K": 11, "600 K": 21, "900 K": 34}}, "undoped_carriers_of_each_sign_per_cm3": {"300 K": 2e+20, "600 K": 5.8e+20, "900 K": 1.1e+21}, "fermi_level_above_the_conduction_band_bottom_eV": {"300 K": [0.1, 0.1, 0.11, 0.18], "600 K": [0.11, 0.11, 0.12, 0.17], "900 K": [0.13, 0.13, 0.13, 0.17]}, "conductivity_mass_in_electron_masses": {"300 K": [0.97, 0.97, 1.0, 1.3], "600 K": [1.3, 1.3, 1.3, 1.4], "900 K": [1.5, 1.5, 1.5, 1.5]}, "seebeck_mass_in_electron_masses": {"300 K": [2.2, 2.2, 2.4, 3.8], "600 K": [3.3, 3.3, 3.3, 3.5], "900 K": [3.4, 3.4, 3.4, 3.5]}, "highest_power_factor_over_relaxation_time_1e10_W_per_m_K2_s": {"300 K": 19, "600 K": 22, "900 K": 21}, "doping_at_that_power_factor_per_cm3": {"300 K": 1e+21, "600 K": 1e+21, "900 K": 1e+21}, "seebeck_coefficient_at_that_power_factor_microvolt_per_K": {"300 K": -94, "600 K": -89, "900 K": -73}, "overlap_of_these_bands_eV": 0.12}, "structure": {"cell": {"a": 5.114, "b": 3.044, "c": 3.881}, "sites": [["Co", "4c", 0.1772, 0.25, 0.1276], ["B", "4c", 0.0322, 0.25, 0.6251]], "relaxed_in": "r²SCAN", "starting_structure": "a measured one from the Crystallography Open Database"}, "ground_state": {"method": "r²SCAN", "program": "dft", "energy_above_hull_meV_per_atom": 0, "magnetic_order": "none"}, "notes_on_the_results": {"notes": ["The undoped crystal's own electrons and holes change the coefficient by 10 μV/K or more up to 10²⁰ per cm³ at 300 K, up to 10²¹ at 600 K and up to 10²¹ at 900 K, and the second set's often at heavier doping and lower temperature too. Those values, of which some even have their sign reversed, hang on the overlap, and on giving electrons and holes the same relaxation time. r²SCAN can close a real gap. HSE06 gives these bands a gap of 0.11 eV.", "The bands have an overlap of 0.12 eV, against an overlap of 0.12 eV without spin–orbit coupling. A narrow gap or an overlap can change much with the method, and these results with it.", "Within 0.3 eV of their bottom, the conduction bands have minima at Γ (one valley), at a point near k = (0, 0, 0.38) (2 valleys, 0.09 eV higher) and at Γ (one valley, 0.27 eV higher). Here k is in the reciprocal axes of the conventional cell. Valleys with a barrier of under 15 meV between them count as one.", "If the real crystal has a gap, even HSE06 may leave it too narrow or closed, since the structure was relaxed without one, which can move the bonds that set it.", "The undoped values hang on the overlap, and the coefficient above all on the assumption that electrons and holes have the same relaxation time. At 300 K the two sets disagree even in its sign, so the bands alone don't settle it.", "The highest power factor is sought among the dopings of 10¹⁷ to 10²¹ per cm³ that give the coefficient the carriers' own sign, and leave the Fermi level within 0.5 eV of the overlap. At 300, 600 and 900 K it is still rising at one of those limits. At 300, 600 and 900 K its coefficient is under 100 μV/K in size, so the carriers' own conduction of heat would leave a poor thermoelectric.", "The remaining notes are on the crystal's structure and ground state.", "The ground state's bands, in r²SCAN, touch or overlap only slightly, and that functional can close a real gap."]}, "run_times": {"this_property": ["r²SCAN+SOC single point with band energies, 3 runs (8 atoms, 840 k-points): from 29 s (bands at 117 k-points) to 57 s (bands at 293 k-points) on 16 vCPUs, summing to 2.2 min.", "BoltzTraP2, band interpolation and Boltzmann transport (8 atoms, 12 bands, 629 irreducible k-points): 21 s on 4 vCPUs (Intel Xeon).", "BoltzTraP2, band interpolation and search for valleys (8 atoms, 12 bands, 629 irreducible k-points): 8 s on 4 vCPUs (Intel Xeon).", "Together these used 37 vCPU-minutes."]}}